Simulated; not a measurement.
{"formula": "Ba3W2O9", "space_group": "R-3c", "property": "point defect", "of": {"defect": "Cl on O's site", "site": ["O", "18e", 0.8549, 0, 0.25]}, "method": {"name": "HSE06 supercell at one k-point, with the atoms held where r²SCAN left them after a search in PBEsol, and corrected for its size", "program": "VASP 6.6.1, with our DFT code for the band gap and the permittivities, and pydefect 0.10.1 for the correction", "known_error": "Twenty donors' levels were 0.13 eV from measured ones on average, but the eight deeper than 0.1 eV were 0.3 off and the worst 1.2."}, "notes": ["Only the nearest neighbours are listed, so longer bonds may be left out.", "In such a compound of W, HSE06's gap may be too wide as well as too narrow, and the levels' depths err with it.", "The remaining notes are on the crystal's structure and ground state.", "In a wide-gap oxide of Ti, V, Nb, Ta, Mo or W, the gap in r²SCAN is typically 0 to 15% below the measured edge of absorption, by our tests."], "caution": "Some of these results are doubtful; see the notes after them.", "structure": {"cell": {"a": 10.158, "c": 13.996}, "sites": [["Ba", "18e", 0.3291, 0, 0.25], ["W", "12c", 0, 0, 0.145], ["O", "18e", 0.8549, 0, 0.25], ["O", "36f", -0.0014, 0.1604, 0.0897]], "relaxed_in": "r²SCAN", "starting_structure": "a measured one from the Crystallography Open Database"}, "values": {"host_band_gap_eV": 5.01, "stable_charges": null, "transition_levels": null}, "ground_state": {"method": "r²SCAN", "program": "our DFT code", "energy_above_hull_meV_per_atom": 0, "magnetic_order": "none"}, "notes_on_the_results": {"notes": ["Charges from +1 to −3 were calculated, in a supercell of 56 atoms whose images lie 10.2 Å apart. There, at one mean-value k-point, away from Γ, VASP relaxed 16 defect structures with PBEsol, and then, with r²SCAN, the best at each charge that the defect held. A relaxation stops, often at its first step in the second functional, once it is predicted to gain under 4 meV more in the first or 8 meV in the second, and that gain is counted. One that runs out of steps may have up to 50 meV left. The size correction (after Kumagai and Oba) uses a static permittivity of 17.2 to 18.2 by axis. Of two sites it is on the one that is lowest at a charge of +1, by 0.13 eV in PBEsol. Its other charges were started only there, and on another site its levels may differ.", "VASP then ran HSE06 on six of the defect's structures and on the perfect cell, with the atoms held. Those are the states that were stable in r²SCAN or might become so, and the hybrid hasn't tested any other charge. The valence-band top is the perfect cell's highest level, moved by r²SCAN's step from its k-point to the true top, and the gap of 5.0 eV is HSE06's by our DFT code. These values leave out spin–orbit coupling, which narrows the ground state's gap by 0.05 eV.", "The study in r²SCAN has these doubts. A charge more negative than −1 would be unusual for this defect, and isn't counted. Its last electrons may be trapped on the host's atoms beside it. By this method an electron also traps itself in the perfect crystal, by 0.74 eV, so no more than the rest of its depth binds it to the defect. Whether a charge more negative than 0 is stable isn't known, since that turns on an energy that this method can't give. The hybrid ran only on its structures, so a level beside a charge of −3 isn't settled here either.", "As the Fermi level rises through the gap, the defect's charge seems to go from +1 to −3. (+1/−3) isn't settled, and came out 3.98 eV above the valence-band top and 1.03 eV below the conduction-band bottom. It takes more than one electron at once (negative U), and there the charge 0 lies 0.28 eV higher, −1 lies 0.31 eV higher and −2 lies 0.44 eV higher.", "Counting from the valence-band top, the study from r²SCAN's energies, in the same gap, has (+1/0) at 3.91 eV; (0/−3) unsettled at 4.06 eV. That study's energy at a charge of 0 isn't plain r²SCAN's, whose self-interaction tends to spread a carrier. The trapped electron's energy is taken from its orbital, as calculated in the same structure without that carrier. Not all of that study's levels are settled.", "At a charge of +1, it has 2 W at 2.64 Å, 8 O at 2.80 to 2.95 Å and 4 Ba at 2.97 to 3.06 Å, where O had 2 W at 2.08 Å, 6 O at 2.55 to 2.74 Å and 4 Ba at 2.90 to 3.03 Å, and lies 0.5 Å off the site. At a charge of −3, it has 2 W at 2.65 Å, 8 O at 2.81 to 2.96 Å and 4 Ba at 2.99 to 3.16 Å, where O had 2 W at 2.08 Å, 6 O at 2.55 to 2.74 Å and 4 Ba at 2.90 to 3.03 Å, and lies 0.5 Å off the site.", "With self-interaction taken out, the study in r²SCAN traps an electron 1.10 eV from the conduction-band bottom, at a charge of 0. Methods can differ by half an eV or more on such a carrier, even on one structure."]}, "run_times": {"this_property": ["Our DFT code, HSE06 single point with band energies (28 atoms, 3×3×3 k-mesh, bands at 2 k-points): 1.7 min on 16 vCPUs (AMD EPYC).", "Our DFT code, r²SCAN single point with band energies (28 atoms, 54 k-points, bands at 4 k-points): 16 s on 4 vCPUs (AMD EPYC).", "Our DFT code, r²SCAN DFPT Γ-point phonons, permittivity and Born charges with their ground state (28 atoms, 3×3×3 k-mesh, further k-points of its own for the field's response): 56 s on 16 vCPUs (AMD EPYC).", "pydefect, finite-size charge corrections, 24 runs: 2 to 3 s each on 4 vCPUs (AMD EPYC), summing to 51 s.", "Its runs, timed or not, include those on the perfect crystal, and the semilocal search for the defect's structures."]}}